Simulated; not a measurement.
{"formula": "Cr2C", "space_group": "Pnnm", "property": "phonon-limited electrical resistivity", "method": {"name": "An attempt at harmonic phonons and their coupling to each spin's electrons by linear response in PBEsol, without spin–orbit coupling", "program": "dft", "known_error": "It leaves out magnons and disorder of the spins, and in our tests it gave 0.24 to 0.79 times the measured resistivities of seven magnets that are ordered at 300 K, and Fe's current a polarisation of 21%, against 77% measured in a film (arXiv:2412.20531)."}, "notes": ["It's in PBEsol since we don't run r²SCAN's linear response on magnets.", "The remaining notes are on the crystal's structure and ground state.", "r²SCAN puts the magnetic metals Cr, Fe and Co too low in energy beside many of their compounds, so one that has been made can seem unstable, most of all where that element is among its competing phases.", "r²SCAN can give a metal moments that are too large, or that the real one lacks, and can choose the wrong order."], "structure": {"cell": {"a": 4.53, "b": 4.77, "c": 2.941}, "sites": [["Cr", "4g", 0.2453, 0.3545, 0], ["C", "2a", 0, 0, 0]], "relaxed_in": "r²SCAN", "starting_structure": "a calculated one from the Alexandria database"}, "values": {"resistivity_300K_microohm_cm": null}, "ground_state": {"method": "r²SCAN", "program": "dft", "energy_above_hull_meV_per_atom": 13, "magnetic_order": "antiferromagnetic"}, "notes_on_the_results": {"notes": ["No value is given. PBEsol loses its moments, so the response would be of another state than the ground state's. Either state may be the real one.", "The remaining notes are on the crystal's structure and ground state.", "Another structure of this formula, one built by analogy with a form of V₂C, in space group Pbcn, lies 8 meV per atom below the crystal."]}, "run_times": {"this_property": ["PBEsol single point, 3 runs (6 atoms): from 8 s (144 k-points, spin-polarised) to 25 s (1,584 k-points, spin-polarised) on 4 vCPUs (AMD EPYC), summing to 44 s.", "PBEsol relaxation (6 atoms, 600 k-points, 8 steps): 14 s on 4 vCPUs (AMD EPYC).", "Together these used 3.9 vCPU-minutes."]}}